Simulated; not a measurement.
{"formula": "Ba3SiI2", "space_group": "Fddd", "property": "electric field gradients and quadrupole couplings", "method": {"name": "r²SCAN+rVV10", "program": "dft", "known_error": "In our tests on 74 crystals, 83 quadrupole couplings of various elements lay typically 10% from the measured ones, and within 25% four times in five, though small ones can be far off."}, "notes": ["The gradients are for atoms at rest. Vzz is the tensor's principal value of largest size. A coupling is the size of eQVzz/h, for the isotope's tabulated quadrupole moment Q (Stone, IAEA, INDC(NDS)-0833, 2021). A site's number counts its element's sites in the structure's order.", "Spin–orbit coupling is left out, which can move the gradients at and beside I. In our tests it moved some heavy elements' by next to nothing, and Bi's in Bi₂Se₃ by over half."], "caution": "Some of these results are doubtful; see the notes after them.", "structure": {"origin_choice": 2, "cell": {"a": 10.042, "b": 14.042, "c": 29.523}, "sites": [["Ba", "16e", 0.3347, 0.125, 0.125], ["Ba", "32h", 0.1099, 0.357, 0.2158], ["Si", "16g", 0.125, 0.125, 0.0408], ["I", "16g", 0.125, 0.125, 0.3789], ["I", "16g", 0.125, 0.125, 0.5479]], "relaxed_in": "r²SCAN+rVV10", "starting_structure": "a measured one from the Crystallography Open Database"}, "values": {"sites": {"Ba1": {"Vzz_1e21_V_per_m2": -8.05, "asymmetry": 0.85, "isotope": "137Ba", "quadrupole_coupling_size_MHz": 45.9, "highest_NQR_line_MHz": 25.6}, "Ba2": {"Vzz_1e21_V_per_m2": -8.96, "asymmetry": 0.93, "isotope": "137Ba", "quadrupole_coupling_size_MHz": 51.1, "highest_NQR_line_MHz": 29.0}, "Si": {"Vzz_1e21_V_per_m2": 0.49, "asymmetry": 0.1}, "I1": {"Vzz_1e21_V_per_m2": 2.49, "asymmetry": 1.0, "isotope": "127I", "quadrupole_coupling_size_MHz": 41.3, "highest_NQR_line_MHz": 10.9}, "I2": {"Vzz_1e21_V_per_m2": 1.72, "asymmetry": 0.63, "Vzz_axis": "at 82° to its shortest bond (to Ba)", "isotope": "127I", "quadrupole_coupling_size_MHz": 28.6, "highest_NQR_line_MHz": 8.04}}}, "ground_state": {"method": "r²SCAN+rVV10", "program": "dft", "energy_above_hull_meV_per_atom": 0, "magnetic_order": "none"}, "notes_on_the_results": {"notes": ["By Löwdin's projections, I1's p orbital along the axis of Vzz holds 1.78 electrons, and the two across it 1.76 each on average; I2's p orbital along the axis of Vzz holds 1.79 electrons, and the two across it 1.78 each on average. These counts move charge from anions to cations, so they compare only between sites with like neighbours, and to about 0.03 electron. In our tests an imbalance of under 0.2 electron followed the gradient poorly.", "Where the asymmetry is near 1, Vzz's sign and axis say little.", "The remaining notes are on the crystal's structure and ground state.", "The ground state's band edges weren't searched for again with spin–orbit coupling, so its gap with that may be too wide.", "In r²SCAN+rVV10, a gap as narrow as this crystal's is often half the real one, or less."]}, "run_times": {"this_property": ["r²SCAN+rVV10 single point with electric field gradients (24 atoms, 48 k-points): 31 s on 16 vCPUs (AMD EPYC).", "r²SCAN+rVV10 single point (24 atoms, 48 k-points): 40 s on 16 vCPUs (AMD EPYC).", "Together these used 19 vCPU-minutes."]}}